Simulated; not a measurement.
{"formula": "CoNi4", "space_group": "I4/m", "property": "relaxed structure and formation energy", "method": {"name": "r²SCAN", "program": "dft", "known_error": "On magnetic metals in our tests, it missed measured formation enthalpies by 0.08 eV per atom and volumes by 2% on average. Its competing phases and elements may have used any of our builds. Put on one zero, their energies agreed within 0.13 meV per atom in nine of ten, but about one magnetic run in fifty ended in another state."}, "notes": ["A learned potential took the relaxation's first steps, and DFT finished it. No distortion of lower symmetry was looked for, except any that an order of spins or orbitals brings, so the crystal may be unstable against one.", "The hull is built from a list of measured and predicted phases of these elements, in the same method. Most of those were relaxed by a learned potential and then loosely by DFT, which in a few left the potential's cell as it was.", "In our tests the cohesive energies of 22 transition metals missed by 0.4 eV per atom on average, and a compound carries its elements' errors in proportion.", "The states at the Fermi level are averaged over about 0.1 eV.", "The formation energy is relative to ferromagnetic fcc Co (lower in r²SCAN than its usual form) and ferromagnetic fcc Ni.", "r²SCAN puts the magnetic metals Cr, Fe and Co too low in energy beside many of their compounds, so one that has been made can seem unstable, most of all where that element is among its competing phases. In our tests, the formation energies of CoSb, Co₂P, Zr₂Co, HfCo₂, FeGe, FeSi and Cr₃Si lay about 0.1 to 0.2 eV per atom above measured ones, but those of Pt's alloys with Cr or Fe (CrPt₃, FePt, FePt₃ and Fe₃Pt) lay about as far below.", "r²SCAN can give a metal moments that are too large, or that the real one lacks, and can choose the wrong order."], "structure": {"cell": {"a": 5.496, "c": 3.491}, "sites": [["Co", "2a", 0, 0, 0], ["Ni", "8h", 0.2009, 0.3977, 0]], "relaxed_in": "r²SCAN", "before_relaxation": {"source": "a calculated one from the Alexandria database", "space_group": "I4/m", "cell": {"a": 5.553, "c": 3.525}, "sites": [["Co", "2a", 0, 0, 0], ["Ni", "8h", 0.2009, 0.3989, 0]]}}, "values": {"formation_energy_eV_per_atom": 0.008, "energy_above_hull_meV_per_atom": 18, "cohesive_energy_eV_per_atom": 4.66, "band_gap_eV": 0.0, "states_at_fermi_level_per_eV_per_atom": 1.21, "unenhanced_sommerfeld_coefficient_mJ_per_K2_per_mol_of_atoms": 2.85, "density_g_per_cm3": 9.25, "volume_Å3_per_atom": 10.54, "magnetic_order": "ferromagnetic", "kind_of_order_is_decided_in_this_method": true, "net_moment_μB_per_formula_unit": 4.76, "dimensions_of_bonding": 3, "is_polar": false, "nearest_neighbours_Å": {"Ni–Ni": 2.44, "Co–Ni": 2.45}, "neighbours": {"Co": "12 Ni (4 at 2.45 and 8 at 2.46 Å) [cuboctahedron]", "Ni": "9 Ni at 2.44 to 2.48 Å and 3 Co (1 at 2.45 and 2 at 2.46 Å) [cuboctahedron]"}, "shortest_distances_of_other_pairs_Å": {"Co–Co": 3.49}, "lowest_mixture_of_other_formulas": [{"formula": "CoNi8", "space_group": "I4/mmm", "share_of_atoms": 0.771, "formation_energy_eV_per_atom": -0.007, "structure_is_from": "Alexandria"}, {"formula": "CoNi", "space_group": "Pmma", "share_of_atoms": 0.229, "formation_energy_eV_per_atom": -0.024, "structure_is_from": "our own calculations"}], "energy_above_that_mixture_meV_per_atom": 18}, "notes_on_the_results": {"notes": ["Another structure of this formula, one from Alexandria in space group R-3m, lies 4 meV per atom below the crystal, which counts as a tie, and has nearly the same volume."]}, "run_times": {"relaxation_and_ground_state": ["The learned potential PET-OMat, first guess at the structure, which DFT may not use (5 atoms): 10 s on 4 vCPUs (AMD EPYC).", "r²SCAN single point, 7 runs: from 8 s (5 atoms, 160 k-points, spin-polarised) to 40 s (5 atoms, 2,048 k-points, spin-polarised) on 4 vCPUs (AMD EPYC), summing to 2.0 min.", "r²SCAN single point, 2 runs (10 atoms, spin-polarised, light settings): 8 s (320 k-points) and 13 s (384 k-points) on 16 vCPUs (AMD EPYC).", "r²SCAN relaxation (5 atoms, 768 k-points, spin-polarised, 5 steps): 10 s on 16 vCPUs (AMD EPYC).", "r²SCAN single point, 2 runs (5 atoms, 640 k-points, spin-polarised, light settings): 72 s to 2.9 min each on 4 vCPUs.", "r²SCAN single point (10 atoms, 320 k-points, spin-polarised, light settings): 16 s on 16 vCPUs (AMD EPYC).", "r²SCAN single point (10 atoms, 384 k-points, spin-polarised, light settings): 3.1 min on 32 vCPUs (AMD EPYC).", "r²SCAN single point, with its SCF unconverged (10 atoms, 384 k-points, spin-polarised, light settings): 3.0 min on 16 vCPUs (AMD EPYC).", "r²SCAN single point, 2 runs (spin-polarised): 13 s (20 atoms, 192 k-points, light settings) and 81 s (10 atoms, 960 k-points) on 16 vCPUs (AMD EPYC).", "r²SCAN relaxation, 2 runs (10 atoms, 440 k-points, spin-polarised): 40 s (6 steps) and 55 s (5 steps) on 16 vCPUs (AMD EPYC).", "r²SCAN single point with band energies (5 atoms, 2,048 k-points, bands at 537 k-points, spin-polarised): 20 s on 16 vCPUs (AMD EPYC).", "Together these used 4.0 vCPU-hours."]}}